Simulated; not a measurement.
{"formula": "C16H4F8S4", "space_group": "P2_1/c", "property": "relaxed structure and formation energy", "method": {"name": "r²SCAN+rVV10", "program": "dft", "known_error": "On molecular and organic crystals with hydrogen in our tests, none with a Hubbard U, it put 14 formation energies 0.1 eV per atom below their measured enthalpies, and made volumes 5% too small, on average. Its competing phases and elements may have used any of our builds. Put on one zero, their energies agreed within 0.13 meV per atom in nine of ten, but about one magnetic run in fifty ended in another state."}, "notes": ["The hull is built from a list of measured and predicted phases of these elements, in the same method. Most of those were relaxed by a learned potential and then loosely by DFT, which in a few left the potential's cell as it was.", "The cohesive energy is relative to free atoms, and not to free molecules.", "An organic compound can lie far above the hull and still keep, since its bonds change only over high barriers.", "The groups are judged by their atoms' distances, and leave out bonds to metals.", "A label such as C1 counts that element's sites, in the structure's order.", "The formation energy is relative to graphite, H₂ molecules, orthorhombic S₈ and F₂ molecules.", "Our list of phases has no other structure of this formula, so none was compared."], "caution": "Some of these results are doubtful; see the notes after them.", "values": {"formation_energy_eV_per_atom": -0.374, "energy_above_hull_meV_per_atom": 363, "cohesive_energy_eV_per_atom": 5.13, "band_gap_eV": 1.39, "gap_is_direct": true, "least_direct_gap_eV": 1.39, "density_g_per_cm3": 2.03, "volume_Å3_per_atom": 12.21, "magnetic_order": "none", "covalent_groups_of_non_metals_per_formula_unit": {"C10F8": 1, "C6H4S4": 1}, "dimensions_of_bonding": 0, "is_polar": false, "nearest_neighbours_Å": {"C–H": 1.08, "C–F": 1.33, "C–C": 1.34, "C–S": 1.73}, "neighbours": {"C1, C3, C4 and C5": "1 F at 1.33 Å and 2 C at 1.37 to 1.41 Å", "C2": "3 C (2 at 1.41 and 1 at 1.44 Å)", "C6 and C7": "1 H at 1.08 Å, 1 C at 1.34 Å and 1 S at 1.73 to 1.74 Å (C–C–S 118°)", "C8": "1 C at 1.35 Å and 2 S at 1.75 and 1.76 Å", "H1 and H2": "1 C at 1.08 Å", "S1 and S2": "2 C at 1.73 to 1.76 Å (95° apart)", "F1, F2, F3 and F4": "1 C at 1.33 Å"}, "lowest_mixture_of_other_formulas": [{"formula": "C", "share_of_atoms": 0.469}, {"formula": "HF", "space_group": "Cmc2_1", "share_of_atoms": 0.25, "formation_energy_eV_per_atom": -1.678, "structure_is_from": "our own calculations"}, {"formula": "CF4", "space_group": "C2/c", "share_of_atoms": 0.156, "formation_energy_eV_per_atom": -2.036, "structure_is_from": "the Materials Project"}, {"formula": "S", "share_of_atoms": 0.125}], "energy_above_that_mixture_meV_per_atom": 363}, "structure": {"cell": {"a": 8.374, "b": 6.247, "c": 15.12, "beta": 99.04}, "sites": [["C", "4e", 0.0217, 0.2338, 0.0775], ["C", "4e", 0.0384, 0.1035, 0.0034], ["C", "4e", 0.0663, 0.6674, 0.3585], ["C", "4e", 0.1253, 0.167, 0.9351], ["C", "4e", 0.1386, 0.0352, 0.8643], ["C", "4e", 0.3437, 0.7079, 0.6621], ["C", "4e", 0.373, 0.5074, 0.6913], ["C", "4e", 0.4694, 0.5225, 0.5378], ["H", "4e", 0.2908, 0.6687, 0.1983], ["H", "4e", 0.3472, 0.0538, 0.2546], ["S", "4e", 0.3955, 0.723, 0.0592], ["S", "4e", 0.4581, 0.1681, 0.1223], ["F", "4e", 0.0842, 0.7064, 0.7897], ["F", "4e", 0.0906, 0.0731, 0.5871], ["F", "4e", 0.1987, 0.1435, 0.4377], ["F", "4e", 0.2202, 0.0989, 0.8]], "relaxed_in": "r²SCAN+rVV10", "before_relaxation": {"source": "a measured one from the Crystallography Open Database", "space_group": "P2_1/c", "cell": {"a": 8.581, "b": 6.321, "c": 15.355, "beta": 98.16}, "sites": [["C", "4e", 0.0214, 0.2285, 0.0779], ["C", "4e", 0.0376, 0.1018, 0.0037], ["C", "4e", 0.0651, 0.6616, 0.3592], ["C", "4e", 0.1249, 0.1658, 0.9362], ["C", "4e", 0.1376, 0.0381, 0.866], ["C", "4e", 0.343, 0.7066, 0.6597], ["C", "4e", 0.3731, 0.5111, 0.6891], ["C", "4e", 0.4691, 0.5227, 0.537], ["H", "4e", 0.297, 0.683, 0.1906], ["H", "4e", 0.351, 0.038, 0.2446], ["S", "4e", 0.3928, 0.7256, 0.0569], ["S", "4e", 0.4578, 0.1648, 0.1213], ["F", "4e", 0.0823, 0.7154, 0.7899], ["F", "4e", 0.0901, 0.0801, 0.588], ["F", "4e", 0.1971, 0.1455, 0.4398], ["F", "4e", 0.2192, 0.1017, 0.8021]]}}, "measured": ["Measured at 120 K: a = 8.581 Å, b = 6.321 Å, c = 15.355 Å and β = 98.16° (Batsanov et al., Acta Crystallographica C, 2001; COD 2012304). The relaxed volume is 5.2% smaller. In the measured cell, the relaxed fractional coordinates put every atom but H within 0.06 Å of its measured place, and every H within 0.19 Å. A measured place of H is often rough, above all where it was found with X-rays, which hardly see H and put it too near the atom that it is bonded to."], "notes_on_the_results": {"notes": ["DFT reaches this structure both by itself and after a learned potential has taken the relaxation's first steps. No distortion of lower symmetry was looked for, except any that an order of spins or orbitals brings, so the crystal may be unstable against one.", "Its volume ends 5% smaller than in the measured structure from which it began. The calculation leaves out thermal and zero-point expansion.", "The strongest bonds, judged by their lengths, form separate C₁₀F₈ and C₆H₄S₄ groups, and the shortest contact between those is H–F at 2.41 Å. Between atoms other than H it is F–F at 2.75 Å.", "No moments survive from a start with parallel spins.", "The band gap is direct, at Γ.", "In our tests on crystals of molecules, so narrow a gap in r²SCAN+rVV10 was typically 25 to 40% narrower than HSE06's, which may itself be too narrow."]}, "run_times": {"relaxation_and_ground_state": ["The learned potential PET-MAD, first guess at the structure, which DFT may not use (64 atoms): 37 s on 4 vCPUs (AMD EPYC).", "r²SCAN+rVV10 single point, 2 runs (64 atoms, 12 k-points, spin-polarised): 18 to 19 s each on 16 vCPUs (Intel Xeon).", "r²SCAN+rVV10 relaxation, 4 runs (64 atoms): from 24 s (8 k-points, 7 steps) to 52 s (12 k-points, 11 steps) on 16 vCPUs (Intel Xeon), summing to 2.2 min.", "r²SCAN+rVV10 single point with band energies, 2 runs (64 atoms, 12 k-points): 19 s (bands at 12 k-points) and 36 s (bands at 42 k-points) on 16 vCPUs (Intel Xeon).", "Together these used 62 vCPU-minutes."]}}